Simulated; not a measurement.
{"formula": "Ba3Cr2S6", "space_group": "R-3c", "property": "surface energy and band edges", "of": {"face": "(0 1 -1 2)", "terminations": ["S, with BaCr at 1.22 Å beneath it as cut", "S, with Ba at 1.45 Å beneath it as cut"]}, "method": {"name": "r²SCAN on a slab", "program": "dft"}, "notes": ["The cut isn't flat, but goes round some atoms.", "The cut breaks 12.4 Ba–S (3.20 to 3.30 Å) and 6.2 Cr–S (2.44 to 2.49 Å) bonds per nm², for the two new faces together.", "The slab's two sides differ, so its energy and stress are their means, and any pair of numbers is in the order of the terminations.", "The slab is bare and stoichiometric. A learned potential (PET-OMat) chose its cut.", "The remaining notes are on the crystal's structure and ground state.", "The measured crystal that matches it was made under high pressure, and may be only metastable at normal pressure.", "r²SCAN can choose the wrong magnetic order, or give one to a crystal that really has none."], "caution": "Some of these results are doubtful; see the notes after them.", "values": {"mean_surface_energy_J_per_m2": null, "ionisation_energy_eV": null, "electron_affinity_eV": null}, "structure": {"cell": {"a": 11.91, "c": 12.81}, "sites": [["Ba", "18e", 0.3854, 0, 0.25], ["Cr", "6a", 0, 0, 0.25], ["Cr", "6b", 0, 0, 0], ["S", "36f", 0.0321, 0.1708, 0.3784]], "relaxed_in": "r²SCAN", "starting_structure": "a measured one from the Crystallography Open Database", "slab": {"atoms": 66, "thickness_A": 16.3, "surface_cell": {"a": 8.09, "b": 11.91, "gamma": 90.0}}}, "ground_state": {"method": "r²SCAN", "program": "dft", "energy_above_hull_meV_per_atom": 26, "magnetic_order": "ferrimagnetic"}, "notes_on_the_results": {"notes": ["As cut, the slab has an electric field inside, from a polar cut or from charge that passes between its sides, and it wasn't relaxed. Another termination of this face needn't have one. Such a field tilts a slab's levels, and makes its energy depend on its thickness. So its figures are unreliable, and none is given as a value.", "The remaining notes are on the crystal's structure and ground state.", "Without a U, the gap in r²SCAN of a compound with moments on an open d shell can be several times too narrow."], "on_the_method": {"known_error": "None applies, since it gives no value."}}, "run_times": {"this_property": ["The learned potential PET-OMat, first guess at the structure, which DFT may not use (22 atoms): 10 s on 4 vCPUs (AMD EPYC).", "The learned potential PET-OMat, screening and relaxations of candidate slabs, 4 runs: from 78 s (at most 96 atoms, 1 face) to 4.7 min (at most 96 atoms, 12 faces) on 16 vCPUs (AMD EPYC), summing to 11 min.", "r²SCAN relaxation in a fixed cell, 9 runs (spin-polarised, cell with vacuum): from 33 s (44 atoms, 4 k-points, 4 steps) to 15 min (88 atoms, 15 k-points, 11 steps) on 16 vCPUs, summing to 41 min.", "r²SCAN relaxation in a fixed cell (132 atoms, 15 k-points, spin-polarised, cell with vacuum, 9 steps): 22 min on 32 vCPUs (Intel Xeon).", "r²SCAN single point, 23 runs (spin-polarised): from 31 s (44 atoms, 4 k-points, cell with vacuum) to 16 min (132 atoms, 28 k-points, cell with vacuum) on 16 vCPUs, summing to 1.7 h.", "r²SCAN single point, 3 runs (22 atoms, spin-polarised): from 20 s (3×3×3 k-mesh) to 25 s (30 k-points) on 4 vCPUs, summing to 70 s.", "r²SCAN single point with band energies, 2 runs (66 atoms, bands at 17 k-points, spin-polarised, cell with vacuum): 4.1 min (6 k-points) and 6.4 min (12 k-points) on 16 vCPUs (Intel Xeon).", "r²SCAN single point with band energies (22 atoms, 3×3×3 k-mesh, bands at 1 k-point, spin-polarised): 13 s on 4 vCPUs (AMD EPYC).", "HSE06 single point with band energies (22 atoms, 3×3×3 k-mesh, bands at 1 k-point, spin-polarised): 73 s on 16 vCPUs (AMD EPYC).", "HSE06 single point, 3 runs (44 atoms, spin-polarised, cell with vacuum): from 3.9 min to 5.0 min (both of those: 4 k-points) on 16 vCPUs, summing to 13 min.", "HSE06 single point (88 atoms, 6 k-points, spin-polarised, cell with vacuum): 9.2 min on 32 vCPUs (AMD EPYC).", "Together these used 65 vCPU-hours.", "These runs were for 6 cuts of its faces together."]}}